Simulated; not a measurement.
{"formula": "ErOF", "space_group": "R-3m", "property": "Bader charges", "method": {"name": "r²SCAN, with Bader's analysis of the density", "program": "our DFT code", "known_error": "In our tests on ten compounds of lanthanides with 4f in the core, our DFT code's charge on the lanthanide was 0.03 to 0.08 e higher than VASP's, and no other element's differed by more."}, "notes": ["A Bader charge is not an oxidation state: in a salt it's usually smaller, and in an alloy it also counts how the atoms share the space.", "Our own script averages the atoms' charges, and gives any maximum of the density on a bond between two like atoms of a non-metal or metalloid to those atoms.", "The remaining notes are on the crystal's structure and ground state.", "Er is calculated as trivalent, with its 4f electrons held in the core, so their moment and levels are left out. Its PAW file is pslibrary's, regenerated with an added f projector that was set by agreement with VASP.", "The gap in r²SCAN is usually too narrow, but the 4f levels that are left out, above all Pr's and Tb's, can really lie inside a wide gap, and make the real one narrower still."], "structure": {"cell": {"a": 3.745, "c": 18.623}, "sites": [["Er", "6c", 0, 0, 0.2416], ["O", "6c", 0, 0, 0.1212], ["F", "6c", 0, 0, 0.3695]], "relaxed_in": "r²SCAN", "starting_structure": "a calculated one from the Materials Project"}, "values": {"mean_charges_e": {"Er": 2.26, "O": -1.41, "F": -0.84}, "mean_basin_volumes_Å3": {"Er": 12.2, "O": 13.5, "F": 12.0}}, "ground_state": {"method": "r²SCAN", "program": "our DFT code", "energy_above_hull_meV_per_atom": 0, "magnetic_order_without_4f_moments": "none"}, "run_times": {"this_property": ["Our DFT code, r²SCAN single point with Bader charges (6 atoms, 500 k-points): 6 s on 4 vCPUs (AMD EPYC)."]}}